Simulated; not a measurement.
{"formula": "LaMg2H7", "space_group": "P4_12_12", "property": "refractive index and optical absorption", "method": {"name": "r²SCAN by independent particles, moved to HSE06's gap, without excitons, local fields, phonons or spin–orbit coupling", "program": "dft", "known_error": "In our tests on 54 crystals with direct gaps over 1.2 eV, it missed the refractive index measured below the gap by 3% on average, while Abbe numbers were about a quarter too high, and absorption near the edge was often only half the measured."}, "notes": ["r²SCAN misplaces the f levels of La, so the transitions from or to them are unreliable.", "The onsets share the error of HSE06's gap. In our tests on 150 semiconductors to which it gave 1 to 4 eV, HSE06 missed the measured gap by 0.3 eV on average, and was up to about 1 eV too narrow in ionic ones.", "Coordinates of k are in the reciprocal axes of the conventional cell.", "The remaining notes are on the crystal's structure and ground state.", "The gap in r²SCAN is typically 20 to 30% too narrow, by our tests."], "structure": {"cell": {"a": 6.334, "c": 9.542}, "sites": [["La", "4a", 0.2285, 0.2285, 0], ["Mg", "8b", 0.023, 0.7375, 0.8993], ["H", "4a", 0.7404, 0.7404, 0], ["H", "8b", 0.0337, 0.9684, 0.3793], ["H", "8b", 0.0635, 0.434, 0.8229], ["H", "8b", 0.1655, 0.699, 0.5059]], "relaxed_in": "r²SCAN", "starting_structure": "a calculated one from the Materials Project"}, "values": {"refractive_index_at_long_wavelengths": 2.26, "electronic_permittivity": 5.1, "refractive_index_at_589_nm": 2.37, "refractive_index_at_589_nm_by_polarisation": {"across c": 2.36, "along c": 2.39}, "birefringence_at_long_wavelengths": 0.028, "birefringence_at_589_nm": 0.034, "abbe_number": 15, "onset_of_direct_absorption_at_1_per_μm_eV": 3.8, "onset_above_band_gap_eV": 0.36, "onset_of_direct_absorption_at_10_per_μm_eV": 3.95, "direct_absorption_at_589_nm_per_μm": 0, "efficiency_of_an_ideal_solar_cell_0.5_μm_thick_by_direct_absorption_percent": 0.3}, "ground_state": {"method": "r²SCAN", "program": "dft", "energy_above_hull_meV_per_atom": 0, "magnetic_order": "none"}, "notes_on_the_results": {"notes": ["Every transition is moved up by 0.47 eV, which makes the least direct gap 3.75 eV, as in HSE06. The band gap in HSE06 is 3.44 eV, and without phonons nothing is absorbed between the two.", "The transition across r²SCAN's least direct gap, at a point near k = (0.31, 0.31, 0.27), is weak: its Kane energy 2|p|²/m is 0.06 eV, as a mean over polarisations (0.05 across c and 0.09 along c). The first transition at that point whose mean Kane energy is 1 eV or more lies 0.30 eV higher.", "The polarisations' onsets lie close together: their spread, from where one reaches 1 per μm to where all do, is 0.02 eV.", "Up to 11 eV, the mean ε₂, smoothed, has a peak of 7.4 at 5.9 eV."]}, "run_times": {"this_property": ["HSE06 single point with band energies (40 atoms, 32 k-points, bands at 5 k-points): 76 s on 16 vCPUs (AMD EPYC).", "r²SCAN single point with independent-particle optics, 2 runs (40 atoms, 75 k-points): 47 s (1 k-point for the optics, 104 empty bands) and 6.8 min (143 empty bands) on 4 vCPUs (AMD EPYC).", "Together these used 51 vCPU-minutes."]}}